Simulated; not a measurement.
{"fragment": "HCl", "formula": "HCl", "covered_by": "O*, 10 in the cell, or 9.8 a nm²", "face": "Ru(0001)", "about": "Part of a network of reactions for the thermal atomic layer deposition of Ru on itself. The slab was cut from the crystal at rev-vdW-DF2's lattice (a = 2.711, c = 4.276 Å), and is 6.4 Å thick, with its lowest 50% of atoms held. In rev-vdW-DF2's tests of this slab with Cl, CO and an adatom, a finer k-mesh than the energies' moved an energy of adsorption by up to 0.01 eV (0.5%), a wider cell (where the site was the same) by 0.01 eV (0.6%), and more held layers by 0.07 eV (3.3%), where the percentages are of those energies' mean size.", "method": "Plane-wave PAW DFT in our DFT code. rev-vdW-DF2 made the structures and vibrations, from starts that learned potentials proposed, and r²SCAN+rVV10, optB88-vdW and RPBE are single points on those structures. optB88-vdW is close kin to rev-vdW-DF2, so their agreement shows little. RPBE has no dispersion, so it binds large fragments too weakly, to the slab and to each other. A star marks what is adsorbed. Energies are electronic, with no zero-point energy unless they say so. PET-MAD ran with D3 dispersion. The slab is Ru64, with its lowest 32 atoms held, in a cell of 1.02 nm² by 22.5 Å, with a dipole correction. Its k-mesh is 2×2 shifted for structures and 3×3 shifted for energies, which are extrapolated from a Gaussian smearing of 0.2 eV. Each energy had a search for lower electronic states. rev-vdW-DF2's also tested for a magnet, and the other methods have spin only where it found one. In a bond or a structure the slab's atoms are marked (s) and the layer's (l), and z is from the slab's highest atom under the layer alone. Atoms count as bonded within 1.22 times the sum of their covalent radii plus 0.1 Å, and hollows of different stacking aren't told apart. Wavenumbers are with the slab held still, so by the reduced mass the stretch of a bond to one of its atoms is too low, by up to about half where that atom is much the lighter. The layer is held still too, so the stretch of a heavy atom's bond to one of its light atoms can be several times too low. The layer's copies are spectators, and whatever the equation names is added to them. Every structure has that same count, which stay whole on the slab but are arranged anew, and its energy is taken against the layer alone, as its own search arranged it, which needn't be the lowest way. What is added can squeeze the spectators into the rest of a small cell, which can cost more than on a wide face at this coverage. Only a metal atom that is added, bare or in a complex, may bond to spectators, and not if one of its ligands is their like. Any other bond to one counts as another species, and so as another step. Whether such a layer would form, or last at a process's temperature, isn't tested here.", "the_layer_alone_in_rev-vdW-DF2": {"copies_by_their_bonds": {"O to 3 Ru": 10}}, "known_errors": ["Against 9 binding energies of H, O and small molecules on Ru, Rh and Ir, derived from measurements, the mean absolute error was 0.33 eV (29% of the mean size) in rev-vdW-DF2, 0.49 (43%) in r²SCAN+rVV10, 0.33 (29%) in optB88-vdW and 0.29 (25%) in RPBE. In rev-vdW-DF2, all of them were too strong. RPBE's error is mostly that of NH₃ and two alkanes, which it binds too weakly or not at all. In rev-vdW-DF2, 7 differences between them of over 0.2 eV (0.61 on average) were 25% off, and 100% had the right sign. So rev-vdW-DF2 missed our pass mark (0.2 eV and 25%, with differences under 50% off and 85% right in sign). Trends between faces are barely tested. No measured case had a halogen, a precursor or a large ligand, or was on Mo or a compound.", "That check is of clean faces. Among spectators only two values were checked, water's binding among O on Ru and CO's barrier to burning among O on Rh (with 0.44 of a layer, against the measured 0.5), and the mean absolute error was 0.18 eV (20% of the mean size) in rev-vdW-DF2, 0.33 (37%) in r²SCAN+rVV10, 0.18 (21%) in optB88-vdW and 0.27 (30%) in RPBE. These are too few for a pass.", "A lower arrangement may exist. A fragment that is no step's reactant has seldom had such a start.", "Of 161 random states and tops on covered faces, a search twice as long from another seed found one lower by over 0.1 eV for 29 (18%), by 1.12 eV at most, and only a higher one for 25. It found one for 1 of the 2 that had none.", "In 14 random cases with no spin in the narrower cells, VASP's r²SCAN+rVV10 gave the saddles' heights over their two ends within 0.008 eV of this program's on average (1.0% of their mean size), and 0.04 eV at worst."], "search": "The learned potential PET-MAD relaxed 72 starts, and then 32 changes to the lowest. Some were set aside, as it bonded to a spectator (9 starts); it broke up (6 starts). Another learned potential relaxed the lowest again. DFT relaxed 5 of the proposed structures.", "reaction": "HCl(g) → HCl*", "its_energy_eV": {"covered": {"rev-vdW-DF2": -0.64, "r²SCAN+rVV10": -0.82, "optB88-vdW": -0.65, "RPBE": 0.02, "range": "0.84 eV, 158% of their mean size (0.18 eV without RPBE)", "signs": "too near zero to tell"}}, "in_rev-vdW-DF2": {"bonded": "Cl to 1 Ru", "bonds_to_the_slab_Å": {"Cl1–Ru(s)": [2.55]}, "own_bonds_Å": {"Cl1–H2": 1.32}, "bader_charge_e": 0.12, "bader_charges_e": {"Cl1": -0.24, "H2": 0.35}, "work_function_eV": {"the_layer_alone": 6.38, "with_it": 5.9}, "wavenumbers_cm-1": "80 84 158 382 569 2488", "to_the_nearest_spectators_Å": ["H2–O(l) 1.99", "Cl1–O(l) 3.35", "Cl1–O(l) 3.39"], "structure_Å": "Cl1 0.00 0.00 2.42; H2 0.00 1.32 2.44; Ru(s) 0.01 -0.11 -0.13; O(l) 0.05 2.87 1.19; O(l) 2.63 -1.63 1.13; O(l) -2.60 -1.76 1.16"}, "notes": ["So that value says nothing of the layer's effect, and isn't given."], "run_times": ["a search for a fragment's layers with the learned potential PET-MAD (82 atoms): 707 s on 16 vCPUs (AMD EPYC).", "anneals by molecular dynamics, and relaxations with a learned potential, and not DFT (74 atoms): 107 s on one shared H100.", "relaxations with a learned potential, and not DFT, 2 runs (74 to 76 atoms): 1 s each on one shared H100.", "rev-vdW-DF2 relaxation of a slab in our DFT code, 9 runs (74 to 76 atoms): 36 to 291 s each on 16 vCPUs (AMD EPYC, Intel Xeon).", "rev-vdW-DF2 single point on a slab in our DFT code, with a search for lower electronic states, 3 runs (74 to 76 atoms): 18 to 503 s each on 16 vCPUs (AMD EPYC, Intel Xeon).", "a search for a fragment's poses with the learned potential PET-MAD (66 atoms): 140 s on 16 vCPUs (AMD EPYC).", "a search for a fragment's poses among spectators with the learned potential PET-MAD (76 atoms): 243 s on 16 vCPUs (AMD EPYC).", "r²SCAN+rVV10 single point on a slab in our DFT code, with a search for lower electronic states, 2 runs (74 to 76 atoms): 125 to 126 s each on 16 vCPUs (AMD EPYC).", "optB88-vdW single point on a slab in our DFT code, with a search for lower electronic states, 2 runs (74 to 76 atoms): 40 to 42 s each on 16 vCPUs (AMD EPYC).", "RPBE single point on a slab in our DFT code, with a search for lower electronic states, 2 runs (74 to 76 atoms): 33 to 61 s each on 16 vCPUs (AMD EPYC).", "rev-vdW-DF2 force constants of an adsorbate by finite differences in our DFT code (76 atoms): 137 s on 16 vCPUs (AMD EPYC)."]}